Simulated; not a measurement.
{"formula": "Au3Sb", "space_group": "Cmcm", "property": "optical response and colour of a metal", "method": {"name": "r²SCAN", "program": "dft", "known_error": "In our tests on 21 metals, its reflectance near 633 nm missed the measured one by 4 percentage points in the median, but by 19 to 28 in copper, TiN and AuAl₂, and in an earlier test by 38 in VN."}, "notes": ["The spectrum is that of independent particles, without local fields or spin–orbit coupling. The free electrons' damping isn't calculated, but taken as 0.1 eV. The transitions between bands are smeared by 0.1 eV, and their lifetimes, which would smooth peaks and dips, are left out.", "A reflectance is a flat surface's at normal incidence, and the colour is that of its mirror reflection in daylight. They and ε are means over polarisations. The film is free-standing and has that mean ε, and the sunlight is AM1.5G. The sphere is far smaller than the wavelength, and a value for a range is a mean over photon energy.", "r²SCAN puts the filled d bands of Au too high, so any transitions from them begin too low, in a true metal by some tenths of an eV.", "The lowest plasmon is taken as the first energy at which ε₁ rises through zero with an ε₂ under 2, or under 5 if that zero is sharp. The strongest peak of energy loss can lie far higher. Over 8 eV ε₁ often grazes zero, so the plasmon can be many eV wide, and another zero could have counted. Its energy hasn't been tested against measurement."], "structure": {"cell": {"a": 6.927, "b": 9.891, "c": 4.629}, "sites": [["Au", "4c", 0, 0.1901, 0.25], ["Au", "8g", 0.2098, 0.9166, 0.25], ["Sb", "4c", 0, 0.6451, 0.25]], "relaxed_in": "r²SCAN", "starting_structure": "a calculated one from the Alexandria database"}, "values": {"unscreened_plasma_energy_of_free_electrons_eV": 5.64, "least_unscreened_plasma_energy_over_polarisations_eV": 5.3, "polarisation_of_plasmon_and_onset": "along c", "lowest_plasmon_eV": 12.28, "interband_onset_eV": null, "reflectance_percent": {"450 nm": 61, "550 nm": 63, "633 nm": 68, "650 nm": 70}, "permittivity_at_633_nm": {"ε1": -13, "ε2": 21}, "interband_ε2": {"0.5 eV": 88, "0.75 eV": 60, "1 eV": 45, "1.25 eV": 40, "1.5 eV": 35, "2 eV": 20, "3 eV": 13, "5 eV": 5.5}, "plasmonic_quality_−ε1/ε2_at_633_nm": 0.64, "colour_CIELAB": {"L*": 84, "a*": 2, "b*": 3, "C*": 4}, "sunlight_absorbed_by_an_opaque_piece_percent": 31, "daylight_through_a_10_nm_film_percent": 22, "width_of_hyperbolic_range_eV": 0.0, "absorption_of_a_small_sphere_in_water_um2_per_um3": {"400 to 700 nm": 15, "700 to 1350 nm": 3.4}, "mean_interband_ε2_from_800_to_2500_nm": 50}, "ground_state": {"method": "r²SCAN", "program": "dft", "energy_above_hull_meV_per_atom": 116, "magnetic_order": "none"}, "notes_on_the_results": {"notes": ["The free electrons' plasma energy is 5.64 eV (5.3 along a, 5.5 along b and 6.1 along c). The plasmon is given for light polarised along c, where the crystal conducts best. With the transitions between bands, the lowest plasmon lies at 12.28 eV, where that polarisation's ε₁ rises through zero and ε₂, with the free electrons' part, is 1.5.", "For light polarised along c, the ε₂ of the transitions between bands is already over 1 at 0.3 eV, the lowest energy that is looked at, so no onset is given. A clear window, in which it stays under 1 just above the plasmon, is looked for only where the plasmon lies under 5 eV.", "At 633 nm, depending on the polarisation, it reflects 71% along a, 66% along b and 69% along c, a contrast of 5 points.", "The absorption of a small sphere of it in water has no strong, clear peak between 0.5 and 5 eV, but rises to 92 μm² per μm³ by 5 eV. The sphere's plasmon needs ε₁ near −3.5 and a small ε₂.", "The remaining notes are on the crystal's structure and ground state.", "Another structure of this formula, one from Alexandria in space group Pnma, lies 47 meV per atom below the crystal."]}, "run_times": {"this_property": ["r²SCAN single point with independent-particle optics (8 atoms, 420 k-points, 210-point k-mesh for the optics, 120 bands, k·p interpolation between the k-points): 2.3 min on 4 vCPUs (Intel Xeon)."]}}